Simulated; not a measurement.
{"material": "amorphous Al₃₆Zr₃₃Hf₃₁ oxide", "family": "amorphous high-κ oxides", "design": {"base": "Al", "second": "Zr", "second_percent": 33, "third": "Hf", "third_percent": 31, "fourth": null, "fourth_percent": 0, "nitrogen": 0}, "nominal_atomic_percent": {"Al": 12.77, "Hf": 10.99, "O": 64.54, "Zr": 11.7}, "method": "The learned potential PET-MAD-S 1.6 cooled 6 melts of about 100 atoms (starting temperature 4100 to 4500 K) at 91 to 98 K/ps, with its pressure corrected to DFT's, to 45% of their starting temperature, and then to 300 K in a few ps. r²SCAN+rVV10 then relaxed each glass's atoms and volume at 0 K. Springs kept the hot anions from pairing. So fast a quench leaves more disorder than a real glass has, and the composition may really crystallise or unmix. VASP then calculated the cells in r²SCAN+rVV10 at one k-point, without spin. A cell counts as relaxed if no force is over 0.15 eV/Å. A learned potential proposes how the ions follow a strain or a field, and directions in which it slides are pinned. That can leave one cell's modulus a fifth too high. The moduli are Voigt's averages, an upper bound. Neighbours are counted within 1.32 times the cation's usual distance to its three nearest anions, and their means are over the cations. The mean bond length averages each kind of bond's median. The formation energy is from the elements' crystals and molecules, whose runs had their own cutoff and k-meshes, with no correction. The electrons' responses are plain r²SCAN's. The spectrum is of independent electrons on a finer mesh, with the empty bands raised by HSE06's shift. Tauc's line is fitted where α is 30,000 to 200,000 per cm, and no gap is given where it ends well below the cells' lowest transitions. The index is at 633 nm, from ε∞ in a finite field, with that spectrum's dispersion.", "check_against_measurements": {"summary": "Against measurements on dense films and bulk glasses of oxides and oxynitrides, this method's mean error, and its root-mean-square error in a change, were: density 1% low and 5% (45 cases); Young's modulus 18% low and 21% (29 cases); index 1% high and 3% (34 cases); dielectric constant κ 3% low and 37% (76 cases); Tauc gap 13% low and 23% (31 cases, and 1 with no value). Over amorphous materials of all sorts, they were 1% high and 2% for 50 bond lengths, and 1% high and 13% for 53 coordination numbers. No formation energy or thermal conductivity was compared.", "properties": {"density": {"bar": "met", "least_change_taken_as_resolved": "12%"}, "Young's modulus": {"bar": "missed, with an error in a change of 21% (23% among films), against a bar of 11% and 64% for predicting no change", "least_change_taken_as_resolved": "26%"}, "refractive index": {"bar": "missed, with an error in a change of 4.1% among films, against a bar of 3.5% and 19% for predicting no change", "least_change_taken_as_resolved": "7%"}, "dielectric constant κ": {"bar": "missed, with an error in a change of 37% (45% among films), against a bar of 15% and 90% for predicting no change", "least_change_taken_as_resolved": "57%"}, "Tauc gap": {"bar": "missed, with an error in a change of 23%, against a bar of 9% and 39% for predicting no change", "least_change_taken_as_resolved": "26%"}, "mean bond length": {"bar": "missed, with an error in a change of 2.7% among films, against a bar of 2% and 22% for predicting no change", "least_change_taken_as_resolved": "4%"}, "mean coordination number": {"bar": "missed, with an error in a change of 13% (15% among films), against a bar of 10% and 69% for predicting no change", "least_change_taken_as_resolved": "17%"}}}, "known_limit": "In the comparison with measurements, five of nine films with much La or Zr had a calculated κ of 1.6 to 1.8 times the measured one, though two of LaLuO₃ had a third too little. So a rise in κ that comes from adding either may not be real.", "density_g_per_cm3": {"mean": 6.206, "standard_error": 0.039, "cells": 6}, "youngs_modulus_gpa": {"mean": 143.778, "standard_error": 6.26, "cells": 6}, "refractive_index": {"mean": 2.008, "standard_error": 0.008, "cells": 4}, "static_dielectric_constant": {"mean": 16.488, "standard_error": 0.707, "cells": 4}, "tauc_gap_ev": {"mean": 5.365, "standard_error": 0.042, "cells": 4}, "mean_coordination": {"mean": 5.858, "standard_error": 0.041, "cells": 6}, "mean_bond_length_angstrom": {"mean": 2.035, "standard_error": 0.003, "cells": 6}, "formation_energy_ev_per_atom": {"mean": -3.532, "standard_error": 0.004, "cells": 6}, "reuss_lower_bound_on_youngs_modulus_gpa": 117.795, "neighbours": {"Al": {"O": {"number": 4.75, "median_distance_angstrom": 1.817}}, "Hf": {"O": {"number": 6.455, "median_distance_angstrom": 2.111}}, "O": {"Al": {"number": 0.935, "median_distance_angstrom": 1.817}, "Hf": {"number": 1.104, "median_distance_angstrom": 2.111}, "Zr": {"number": 1.179, "median_distance_angstrom": 2.138}}, "Zr": {"O": {"number": 6.5, "median_distance_angstrom": 2.138}}}, "spectrum": {"note": "Near and below the gap it includes the defect states that so fast a quench leaves.", "photon_energy_ev": [4.4, 4.9, 5.4, 5.9, 6.4, 6.9, 7.4, 7.9, 8.4], "epsilon_2": [0.0, 0.0, 0.022, 0.348, 1.177, 2.288, 3.362, 4.107, 4.604]}, "notes_on_the_results": {"remarks": ["HSE06's highest filled and lowest empty levels at Γ, which may be a defect's, lie 5.18, 5.41, 5.49, 5.19 eV apart in the cells. It puts the six levels on each side of the gap 1.17 eV further apart, on average, than r²SCAN does.", "Tauc's line is fitted to the cells' mean r²SCAN spectrum of independent electrons, raised by that much, where α is 30,000 to 200,000 cm⁻¹. α first reaches 10,000 cm⁻¹ at 5.60 eV and 100,000 cm⁻¹ at 6.25 eV.", "The cells' own indices are 2.017, 1.987, 2.001, 2.026, and those cells' mean density is 6.215 g/cm³."]}, "run_times": ["melt and quench on the learned potential PET-MAD-S 1.6 (with VASP's single points, to correct its pressure), 6 runs (96 to 104 atoms): 4,998 to 7,477 s each on 4 vCPUs (AMD EPYC).", "r²SCAN+rVV10 relaxation in VASP, 6 runs (96 to 104 atoms): 308 to 840 s each on 16 vCPUs (AMD EPYC, Intel Xeon).", "r²SCAN response to a field in VASP, 4 runs (96 to 104 atoms): 979 to 2,296 s each on 16 vCPUs (AMD EPYC, Intel Xeon).", "r²SCAN+rVV10 force constants in VASP, 4 runs (96 to 104 atoms): 503 to 751 s each on 16 vCPUs (AMD EPYC, Intel Xeon).", "r²SCAN+rVV10 elastic constants in VASP, 6 runs (96 to 104 atoms): 718 to 1,347 s each on 16 vCPUs (AMD EPYC, Intel Xeon).", "HSE06 levels in VASP, 4 runs (96 to 104 atoms): 165 to 339 s each on 16 vCPUs (AMD EPYC, Intel Xeon).", "r²SCAN optical spectrum in VASP, 4 runs (96 to 104 atoms): 488 to 2,161 s each on 16 vCPUs (AMD EPYC)."]}